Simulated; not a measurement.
{"formula": "YNi4Si", "space_group": "Cmmm", "property": "Raman spectrum", "method": {"name": "harmonic modes at Γ, from force constants by perturbation theory in r²SCAN", "program": "The DFT code, with our own scripts for the modes and their symmetries", "known_error": "In our tests on 8 metals, half of 23 measured Raman lines were met within 2.1%, but three were 13 to 15% off."}, "notes": ["The lines' areas aren't calculated.", "The k-points can move a metal's low modes far: in our tests a denser mesh raised one by half in one metal, and made a large imaginary one real in another."], "caution": "Some of these results are doubtful; see the notes after them.", "structure": {"cell": {"a": 5.029, "b": 8.121, "c": 3.909}, "sites": [["Y", "2a", 0, 0, 0], ["Ni", "4f", 0.25, 0.25, 0.5], ["Ni", "4i", 0, 0.3418, 0], ["Si", "2c", 0.5, 0, 0.5]], "relaxed_in": "r²SCAN", "starting_structure": "a calculated one from the Materials Project"}, "values": {"lines_allowed_by_symmetry": 3, "strongest_line_cm-1": null, "strongest_line_percent_of_area": null, "strongest_line_efficiency_1e-9_per_cm_per_sr": null, "total_efficiency_1e-9_per_cm_per_sr": null, "lines": [{"frequency_cm-1": 155, "symmetry": "B1g", "kinetic_energy_and_motion": "Ni 100%"}, {"frequency_cm-1": 213, "symmetry": "Ag", "kinetic_energy_and_motion": "Ni 100%"}, {"frequency_cm-1": 246, "symmetry": "B3g", "kinetic_energy_and_motion": "Ni 100%"}], "optical_modes_by_where_symmetry_allows_them": {"Raman": "Ag + B1g + B3g", "infrared": "3B1u + 4B2u + 4B3u", "neither Raman nor infrared": "Au"}}, "ground_state": {"method": "r²SCAN", "program": "dft", "energy_above_hull_meV_per_atom": 0, "magnetic_order": "none"}, "notes_on_the_results": {"notes": ["In r²SCAN the crystal has no gap, so any laser would be in resonance.", "A separate calculation of its harmonic spectrum, by frozen waves, found no imaginary mode at its own wavevectors."]}, "run_times": {"this_property": ["r²SCAN DFPT Γ-point phonons with their ground state (6 atoms, 1,080 k-points): 9.5 min on 16 vCPUs (AMD EPYC)."]}}